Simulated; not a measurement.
{"formula": "Sc5Ga2Sb", "space_group": "I4/mcm", "property": "magnetic ground state among collinear orders", "method": {"name": "r²SCAN", "program": "dft", "known_error": "On metals with no moment on V to Ni or in an f shell in our tests, it told rightly whether a magnet has a net moment or is an antiferromagnet in 4 of 7, gave moments to 7 of 18 that have no magnetic order, and made weak magnets' moments several times too large. Its competing phases and elements may have used any of our builds. Put on one zero, their energies agreed within 0.13 meV per atom in nine of ten, but about one magnetic run in fifty ended in another state."}, "notes": ["The moments are spins alone, and a site's is that within a sphere whose radius is about 0.4 of its atom's shortest bond.", "A label such as Sc1 counts that element's sites, in the structure's order.", "The values with spin–orbit coupling rest on a further run, with no atom moved and the spins started along c. All the others leave it out.", "The polarisation is averaged over about 0.1 eV."], "caution": "Some of these results are doubtful; see the notes after them.", "values": {"magnetic_order": "ferromagnetic", "kind_of_order_is_decided_in_this_method": true, "net_moment_μB_per_formula_unit": 2.05, "magnetisation_T": 0.14, "site_moments_μB": {"Sc1": 0.31, "Sc2": 0.22, "Sb": -0.04}, "spin_polarisation_at_fermi_level_percent": 70, "with_spin_orbit": {"sizes_of_spin_moments_μB": {"Sc": 0.24}, "net_spin_moment_μB_per_formula_unit": 2.04}, "without_it_on_the_same_k_points": {"sizes_of_spin_moments_μB": {"Sc": 0.24}, "net_spin_moment_μB_per_formula_unit": 2.04}, "list_of_orders": [{"order": "parallel spins", "energy_meV_per_magnetic_atom": 0}, {"order": "spins opposed in none of the Sc2–Sc2 pairs at 3.34 Å and all at 3.69 Å (0.2 μB on only 4/5 of the Sc)", "energy_meV_per_magnetic_atom": 9.5}, {"order": "spins opposed in all of the Sc2–Sc2 pairs at 3.34 Å and all at 3.69 Å (0.2 μB on only 4/5 of the Sc)", "energy_meV_per_magnetic_atom": 13.1}]}, "structure": {"cell": {"a": 7.339, "c": 12.759}, "sites": [["Sc", "4c", 0, 0, 0], ["Sc", "16l", 0.161, 0.661, 0.1447], ["Ga", "8h", 0.368, 0.868, 0], ["Sb", "4a", 0, 0, 0.25]], "relaxed_in": "r²SCAN", "starting_structure": "a calculated one from the Alexandria database"}, "ground_state": {"method": "r²SCAN", "program": "dft", "energy_above_hull_meV_per_atom": 9}, "notes_on_the_results": {"notes": ["By their coarse meshes of k-points, the list's energies can be several meV off.", "DFT often gives a metal weak moments that the real one lacks, so this one's may not be real.", "This is the lowest state found from 15 collinear starts. The list's distances and energies, per Sc, are from rougher runs with fewer k-points, on the structure relaxed from parallel spins. The list leaves out further states, from +15.5 up."]}}